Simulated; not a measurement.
{"formula": "Ba2BN2F", "space_group": "Pnma", "property": "point defect", "of": {"defect": "K on Ba's site", "site": ["Ba", "4c", 0.1777, 0.25, 0.5144]}, "method": {"name": "HSE06 supercell at one k-point, with the atoms held where r²SCAN left them after a search in PBEsol, and corrected for its size", "program": "VASP 6.6.1, with our DFT code for the band gap and the permittivities, and pydefect 0.10.1 for the correction", "known_error": "Only two deep acceptors' levels were checked, which were 0.06 and 0.13 eV deeper than measured; it binds localised holes less deeply than our study in r²SCAN, by up to 2 eV in the widest gaps."}, "notes": ["Charges from +1 to −1 were calculated, in a supercell of 72 atoms whose images lie 10.5 Å apart. There, at one mean-value k-point, away from Γ, VASP relaxed nine defect structures with PBEsol, and then, with r²SCAN, the best at each charge that the defect held. A relaxation stops, often at its first step in the second functional, once it is predicted to gain under 4 meV more in the first or 8 meV in the second, and that gain is counted. One that runs out of steps may have up to 50 meV left. The size correction (after Kumagai and Oba) uses a static permittivity of 12.8 to 13.0 by axis. Of two sites it is on the one that is lowest at a charge of −1, by 0.14 eV in PBEsol. Its other charges were started only there, and on another site its levels may differ.", "Only the nearest neighbours are listed, so longer bonds may be left out.", "The remaining notes are on the crystal's structure and ground state.", "The gap in r²SCAN is typically 20 to 30% too narrow, by our tests."], "caution": "Some of these results are doubtful; see the notes after them.", "values": {"host_band_gap_eV": 3.69, "stable_charges": [0, -1], "further_charges_may_be_stable": true, "transition_levels": [{"charges": "0/-1", "above_valence_band_eV": null, "below_conduction_band_eV": null}]}, "structure": {"cell": {"a": 10.607, "b": 4.192, "c": 10.536}, "sites": [["Ba", "4c", 0.0287, 0.25, 0.1654], ["Ba", "4c", 0.1777, 0.25, 0.5144], ["B", "4c", 0.2226, 0.25, 0.8299], ["N", "4c", 0.1422, 0.25, 0.9293], ["N", "4c", 0.3111, 0.25, 0.7397], ["F", "4c", 0.4495, 0.25, 0.0949]], "relaxed_in": "r²SCAN", "starting_structure": "a guess, made by putting other elements into another crystal's structure, and relaxing or resizing it with learned potentials"}, "ground_state": {"method": "r²SCAN", "program": "our DFT code", "energy_above_hull_meV_per_atom": 0, "magnetic_order": "none"}, "notes_on_the_results": {"notes": ["VASP then ran HSE06 on two of the defect's structures and on the perfect cell, with the atoms held. Those are the states that were stable in r²SCAN or might become so, and the hybrid hasn't tested any other charge. The valence-band top is the perfect cell's highest level, moved by r²SCAN's step from its k-point to the true top, and the gap of 3.7 eV is HSE06's by our DFT code.", "As the Fermi level rises through the gap, the defect's charge goes from 0 to −1. (0/−1) isn't settled: at a charge of 0, the study in r²SCAN, with self-interaction taken out, traps its hole, and the hybrid binds it less than that study does, and by under 0.6 eV if at all, on a structure from that study. It isn't known whether the defect can turn positive.", "Counting from the valence-band top, the study from r²SCAN's energies, in the same gap, has (0/−1) at 0.75 eV. That study's energy at a charge of 0 isn't plain r²SCAN's, whose self-interaction tends to spread a carrier. The trapped hole's energy is taken from its orbital, as calculated in the same structure without that carrier.", "At a charge of −1, it has 3 F at 2.63 to 2.72 Å, 3 N at 3.01 to 3.14 Å and 2 B at 3.17 Å, where Ba had 3 F at 2.63 to 2.68 Å, 3 N at 2.76 to 2.97 Å and 2 B at 3.05 Å.", "With self-interaction taken out, the study in r²SCAN traps a hole 0.75 eV from the valence-band top, at a charge of 0. Methods can differ by half an eV or more on such a carrier, even on one structure.", "These further numbers aren't settled. A state at a charge of 0 isn't counted, since a carrier is bound less than in r²SCAN with its self-interaction taken out. If it is counted, then by HSE06's own states, at 0 and −1, (0/−1) lies 0.32 eV above the valence-band top.", "No starting structure put a second hole into the first one's distortion, so a state with two may lie lower than any here, which would deepen its level or add one.", "HSE06 often makes so wide a gap too narrow, by a few tenths of an eV or, in the widest, by over 2 eV, so levels may lie further from one edge or both than is given, and one just inside the true gap may be missed."]}, "run_times": {"this_property": ["Our DFT code, r²SCAN single point (24 atoms, 24 k-points): 17 s on 4 vCPUs (AMD EPYC).", "Our DFT code, HSE06 single point with band energies (24 atoms, 32 k-points, bands at 1 k-point): 1.7 min on 32 vCPUs (AMD EPYC).", "Our DFT code, r²SCAN single point with band energies (24 atoms, 63 k-points, bands at 4 k-points): 26 s on 4 vCPUs (AMD EPYC).", "Our DFT code, r²SCAN DFPT Γ-point phonons, permittivity and Born charges with their ground state (24 atoms, 32 k-points, further k-points of its own for the field's response): 66 s on 16 vCPUs (AMD EPYC).", "pydefect, finite-size charge corrections, 14 runs: 2 to 6 s each on 4 vCPUs (AMD EPYC), summing to 43 s.", "Its runs, timed or not, include those on the perfect crystal, and the semilocal search for the defect's structures."]}}